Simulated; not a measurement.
{"formula": "Sr3RhC4", "space_group": "C2/m", "property": "plasma frequency and Fermi velocity", "method": {"name": "r²SCAN", "program": "The DFT code and BoltzTraP2 26.3.1", "known_error": "In our tests on 28 metals, its plasma frequencies missed the measured ones by 13% in the median and were mostly too high, most of all in the magnets Fe and FeSn, at 1.7 and 2.6 times the measured."}, "notes": ["BoltzTraP2 interpolated the bands from 8650 irreducible k-points. The sums over the Fermi surface are at 300 K, without spin–orbit coupling. The plasma frequency is Drude's, unscreened. All electrons are taken to have one mean free path λ, which isn't calculated. Correlations that make electrons heavier are left out."], "values": {"plasma_frequency_eV": 2.22, "rms_fermi_velocity_1e5_m_per_s": 3.49, "resistivity_times_mean_free_path_1e-16_ohm_m2": 38.0, "lowest_plasma_frequency_eV": 1.94, "highest_plasma_frequency_eV": 2.46, "resistivity_times_mean_free_path_along_best_axis_1e-16_ohm_m2": 33.2, "resistivity_times_mean_free_path_along_worst_axis_1e-16_ohm_m2": 47.4}, "structure": {"cell": {"a": 17.401, "b": 3.968, "c": 4.37, "beta": 96.85}, "sites": [["Sr", "2a", 0, 0, 0], ["Sr", "4i", 0.1739, 0, 0.7208], ["Rh", "2d", 0, 0.5, 0.5], ["C", "4i", 0.3301, 0, 0.7577], ["C", "4i", 0.3985, 0, 0.6713]], "relaxed_in": "r²SCAN", "starting_structure": "a calculated one from the Alexandria database"}, "ground_state": {"method": "r²SCAN", "program": "dft", "energy_above_hull_meV_per_atom": 0, "magnetic_order": "none"}, "notes_on_the_results": {"notes": ["The plasma frequency is 2.46 eV along b, 2.23 at 10° from [10−1] and 1.94 at 23° from the normal to the ab plane, with a root mean square of 2.22. On their own k-mesh, these sums have 0.29 states per eV and atom at the Fermi level.", "The resistivity times λ is 33.2 × 10⁻¹⁶ Ω m² along b, 36.0 at 16° from [10−1] and 47.4 at 30° from the normal to the ab plane, with a harmonic mean of 38.0."]}, "run_times": {"this_property": ["r²SCAN single point with band energies, 11 runs (8 atoms, 320 k-points): from 8 s (bands at 146 k-points) to 31 s (bands at 2,884 k-points) on 16 vCPUs (AMD EPYC), summing to 3.0 min.", "BoltzTraP2, band interpolation and Boltzmann transport, 4 runs (8 atoms, 2 bands): from 3 s (146 irreducible k-points) to 59 s (3,128 irreducible k-points) on 4 vCPUs (AMD EPYC), summing to 72 s.", "BoltzTraP2, band interpolation and Boltzmann transport (8 atoms, 2 bands, 8,650 irreducible k-points): 3.2 min on 32 vCPUs (AMD EPYC).", "Together these used 2.6 vCPU-hours."]}}